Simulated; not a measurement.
{"formula": "CsSnI3", "space_group": "Pm-3m", "property": "relaxed structure and formation energy", "method": {"name": "r²SCAN+rVV10", "program": "our DFT code"}, "notes": ["A learned potential took the relaxation's first steps, and DFT finished it. No distortion of lower symmetry was looked for, except any that an order of spins or orbitals brings, so the crystal may be unstable against one.", "The values with spin–orbit coupling rest on a further run, with no atom moved. All the others leave it out. In our tests on six compounds, our DFT code and VASP differed by 0.01 eV per atom on average in the coupling's effect on the formation energy.", "The hull is built from a list of measured and predicted phases of these elements, in the same method. Most of those were relaxed by a learned potential and then loosely by DFT, which in a few left the potential's cell as it was.", "The formation energy is relative to bcc Cs, grey Sn and solid I₂.", "A real form can lie above another if it is made at high pressure or temperature. DFT can also misrank two forms, as r²SCAN puts rutile above anatase, and hcp Co above bcc.", "Its two gaps alone don't show whether spin–orbit coupling has inverted the bands.", "With spin–orbit coupling a gap in r²SCAN+rVV10 is usually too narrow, unless the bands are inverted, so it needn't be nearer the real one than the gap without."], "caution": "Some of these results are doubtful; see the notes after them.", "values": {"formation_energy_eV_per_atom": -1.043, "energy_above_hull_meV_per_atom": 27, "cohesive_energy_eV_per_atom": 2.76, "band_gap_eV": 0.28, "gap_is_direct": true, "least_direct_gap_eV": 0.28, "density_g_per_cm3": 4.51, "volume_Å3_per_atom": 46.61, "magnetic_order": "none", "formation_energy_with_spin_orbit_eV_per_atom": -1.027, "band_gap_with_spin_orbit_eV": 0.1, "least_direct_gap_with_spin_orbit_eV": 0.1, "dimensions_of_bonding": 3, "is_polar": false, "nearest_neighbours_Å": {"Sn–I": 3.08, "Cs–I": 4.35}, "neighbours": {"Cs": "12 I at 4.35 Å [CsI₁₂ cuboctahedron]", "Sn": "6 I at 3.08 Å [SnI₆ octahedron]", "I": "2 Sn at 3.08 Å (180° apart) and 4 Cs at 4.35 Å"}, "lowest_mixture_of_other_formulas": [{"formula": "CsSn2I5", "space_group": "I4/mcm", "share_of_atoms": 0.686, "formation_energy_eV_per_atom": -0.859, "structure_is_by_analogy": true}, {"formula": "Cs4SnI6", "space_group": "R-3c", "share_of_atoms": 0.314, "formation_energy_eV_per_atom": -1.464, "structure_is_from": "OQMD"}], "energy_above_that_mixture_meV_per_atom": 6}, "measured": ["Measured at 500 K: a = 6.206 Å (Journal of the American Chemical Society, 2012; COD 4117957). That crystal was hot, and may have another form when cold. The relaxed one has no thermal expansion. The relaxed volume is 2.5% smaller.", "Measured on CsSnI3 (Pnma): volume 43.59 Å³/atom (300 K, diffraction)."], "structure": {"cell": {"a": 6.154}, "sites": [["Cs", "1a", 0, 0, 0], ["Sn", "1b", 0.5, 0.5, 0.5], ["I", "3c", 0, 0.5, 0.5]], "relaxed_in": "r²SCAN+rVV10", "before_relaxation": {"source": "a measured one from the Crystallography Open Database", "space_group": "Pm-3m", "cell": {"a": 6.206}, "sites": [["Cs", "1a", 0, 0, 0], ["Sn", "1b", 0.5, 0.5, 0.5], ["I", "3c", 0, 0.5, 0.5]]}}, "notes_on_the_results": {"notes": ["With a gap as narrow as this crystal's, r²SCAN+rVV10 can put the wrong valley lowest, as it does in Ge.", "Through its 6 I, Sn shares corners with 6 Sn (Sn–I–Sn 180°). That count leaves out Cs.", "The crystal lies 27 meV per atom above another structure of this formula, a measured one (COD 4117956) in space group Pnma. That structure has a formation energy of −1.071 eV per atom and 43.3 Å³ per atom, and is listed with 20 atoms in its primitive cell. On its own mesh of k-points, that structure's gap is 2.4 eV in r²SCAN+rVV10.", "No moments survive from a start with parallel spins.", "The band gap is direct, at R.", "In r²SCAN+rVV10, a gap as narrow as this crystal's is often half the real one, or less."], "on_the_method": {"known_error": "On compounds with a large volume per atom in our tests, it missed measured formation enthalpies by 0.06 eV per atom and volumes by 1.7% on average. Its competing phases and elements may have used any of our builds. Put on one zero, their energies agreed within 0.13 meV per atom in nine of ten, but about one magnetic run in fifty ended in another state."}}, "run_times": {"relaxation_and_ground_state": ["The learned potential PET-MAD, first guess at the structure, which DFT may not use (5 atoms): 11 s on 4 vCPUs (AMD EPYC).", "Our DFT code, r²SCAN+rVV10 single point, 2 runs (5 atoms, 54 k-points): 7 s and 10 s (spin-polarised) on 4 vCPUs (AMD EPYC).", "Our DFT code, r²SCAN+rVV10 relaxation, 2 runs (5 atoms): 14 s (5×5×5 k-mesh, 5 steps) and 19 s (256 k-points, 4 steps) on 4 vCPUs (AMD EPYC).", "Our DFT code, r²SCAN+rVV10 single point with band energies, 3 runs (5 atoms, 5×5×5 k-mesh): from 8 s (bands at 2 k-points) to 14 s (bands at 36 k-points) on 4 vCPUs (AMD EPYC), summing to 31 s.", "Our DFT code, r²SCAN+rVV10+SOC single point with band energies (5 atoms, 54 k-points, bands at 6 k-points): 12 s on 4 vCPUs (AMD EPYC).", "Our DFT code, r²SCAN+rVV10+SOC single point with band energies (5 atoms, 54 k-points, with a search for the band edges over many further k-points): 6 s on 16 vCPUs (AMD EPYC).", "Together these used 8.5 vCPU-minutes."]}}